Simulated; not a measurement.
{"formula": "YCuW2O8", "space_group": "P2/c", "property": "phonon spectrum", "method": {"name": "harmonic phonons by finite displacements in r²SCAN", "program": "The DFT code for the forces and phonopy 4.13 for the interpolation, with our own scripts for the force constants and sums", "known_error": "In our tests of r²SCAN on insulators without moments, the highest optical frequency at Γ, without any longitudinal shift, was typically 1.3% from the measured one (91 crystals) and the entropy at 298 K 1.2% (62), with nine in ten within about 6 and 4%, but one soft polar mode was 30% too low."}, "notes": ["The force constants are from frozen waves at 8 distinct wavevectors, on a superlattice that is at least 9 Å across.", "The LO–TO splitting is from Born charges and ε∞ found by perturbation theory with r²SCAN.", "The optical frequencies at Γ are without the shift of the longitudinal modes.", "On a superlattice under 10 Å across the displacements may be off by 5% or more, since it has few of the long waves on which they rest.", "The sums over the modes are given whether or not the crystal survives to each temperature, and leave out anharmonicity and thermal expansion.", "An instability between the calculated wavevectors could be missed, as could a weak one to a uniform strain.", "The Debye temperature is that of a Debye spectrum with the same mean frequency, and can lie far from the usual one, which rests on the sound waves.", "The dispersion's lines are in the reciprocal axes of the conventional cell, and run from Γ up to the wave that doubles the primitive cell. A point with * is interpolated, which is least sure for the lowest branches, and can make a real mode imaginary. At ζ = 0 the longitudinal modes have their shift for that direction. On a superlattice under 10 Å across, a low mode with * can be off by half or more, as one was in our test of HfVGe.", "Wavevectors q are in the reciprocal axes of the conventional cell.", "The values leave out spin–orbit coupling.", "The remaining notes are on the crystal's structure and ground state.", "r²SCAN binds monovalent Cu in oxides too weakly against divalent Cu and the metal, by about 0.1 eV for each Cu atom in our test against measurement. So it makes Cu₂O unstable against CuO and Cu, though the real one is stable.", "r²SCAN puts Cu's and Ag's filled d levels too high, so such a compound's gap is typically 0.8 to 1.5 eV too narrow, and can close."], "structure": {"cell": {"a": 4.982, "b": 5.895, "c": 10.889, "beta": 113.73}, "sites": [["Y", "2e", 0, 0.1869, 0.25], ["Cu", "2f", 0.5, 0.7762, 0.25], ["W", "4g", 0.235, 0.323, 0.9833], ["O", "4g", 0.1502, 0.4164, 0.6138], ["O", "4g", 0.2122, 0.1317, 0.1064], ["O", "4g", 0.2734, 0.1358, 0.8612], ["O", "4g", 0.3498, 0.3869, 0.4067]], "relaxed_in": "r²SCAN", "starting_structure": "a measured one from the Crystallography Open Database"}, "values": {"has_imaginary_modes": false, "highest_frequency_cm-1": 889, "optical_frequencies_at_gamma_cm-1": [31, 46, 68, 71, 72, 92, 104, 112, 115, 122, 125, 126, 140, 153, 153, 159, 160, 169, 185, 187, 209, 215, 226, 227, 230, 232, 258, 261, 265, 277, 280, 282, 288, 291, 310, 311, 323, 344, 356, 367, 370, 384, 389, 409, 420, 430, 449, 457, 477, 477, 504, 545, 548, 558, 592, 673, 681, 682, 684, 688, 706, 756, 760, 766, 827, 839, 841, 874, 884], "highest_longitudinal_frequency_at_gamma_cm-1": 889, "frequencies_at_zone_boundary_cm-1": {"q = (0, 0, 1/2)": [28, 28, 34, 34, 66, 66, 82, 82, 95, 95, 101, 101, 116, 116, 141, 141, 153, 153, 157, 157, 182, 182, 206, 206, 216, 216, 234, 234, 246, 246, 266, 266, 276, 276, 284, 284, 302, 302, 320, 320, 355, 355, 365, 365, 392, 392, 415, 415, 442, 442, 473, 473, 491, 491, 547, 547, 584, 584, 678, 678, 682, 682, 698, 698, 761, 761, 828, 828, 849, 849, 881, 881], "q = (0, 1/2, 0)": [29, 42, 45, 56, 68, 74, 75, 90, 95, 101, 104, 114, 116, 123, 132, 133, 141, 150, 155, 157, 163, 175, 193, 195, 224, 226, 230, 240, 248, 252, 256, 256, 271, 276, 295, 312, 314, 315, 320, 334, 350, 355, 378, 379, 387, 393, 396, 417, 434, 442, 469, 472, 476, 520, 545, 547, 564, 607, 672, 680, 686, 696, 709, 744, 758, 762, 773, 834, 839, 840, 870, 884], "q = (0, 1/2, 1/2)": [45, 45, 66, 66, 73, 73, 77, 77, 84, 84, 107, 107, 124, 124, 136, 136, 148, 148, 155, 155, 163, 163, 190, 190, 226, 226, 236, 236, 251, 251, 260, 260, 271, 271, 307, 307, 317, 317, 321, 321, 351, 351, 381, 381, 392, 392, 410, 410, 429, 429, 475, 475, 493, 493, 546, 546, 590, 590, 675, 675, 695, 695, 713, 713, 765, 765, 802, 802, 852, 852, 873, 873], "q = (1/2, 1/2, 1/2)": [49, 49, 66, 66, 78, 78, 87, 87, 97, 97, 114, 114, 126, 126, 142, 142, 149, 149, 173, 173, 179, 179, 199, 199, 218, 218, 226, 226, 245, 245, 268, 268, 288, 288, 289, 289, 310, 310, 318, 318, 343, 343, 367, 367, 401, 401, 412, 412, 425, 425, 480, 480, 488, 488, 546, 546, 609, 609, 657, 657, 694, 694, 724, 724, 779, 779, 790, 790, 841, 841, 861, 861], "q = (1/2, 0, 0)": [52, 62, 69, 73, 76, 80, 81, 88, 93, 97, 97, 101, 116, 116, 137, 141, 162, 165, 174, 178, 183, 186, 188, 199, 203, 204, 225, 232, 244, 262, 268, 271, 278, 281, 291, 308, 310, 313, 318, 321, 329, 340, 362, 368, 379, 390, 399, 416, 428, 450, 461, 470, 490, 504, 547, 547, 582, 656, 662, 669, 699, 702, 707, 731, 742, 770, 803, 828, 832, 849, 851, 856], "q = (1/2, 0, 1/2)": [53, 53, 70, 70, 77, 77, 85, 85, 94, 94, 102, 102, 121, 121, 151, 151, 151, 151, 175, 175, 182, 182, 198, 198, 203, 203, 228, 228, 251, 251, 271, 271, 282, 282, 296, 296, 310, 310, 326, 326, 343, 343, 354, 354, 385, 385, 410, 410, 436, 436, 468, 468, 497, 497, 548, 548, 608, 608, 672, 672, 698, 698, 714, 714, 789, 789, 791, 791, 844, 844, 854, 854], "q = (1/2, 1/2, 0)": [55, 58, 67, 68, 70, 80, 85, 94, 100, 101, 102, 119, 119, 124, 131, 142, 153, 161, 167, 176, 177, 192, 203, 204, 210, 214, 218, 221, 247, 252, 266, 269, 282, 287, 289, 298, 303, 311, 318, 318, 326, 349, 379, 387, 390, 401, 407, 412, 420, 432, 473, 479, 483, 495, 544, 547, 597, 627, 644, 668, 695, 697, 699, 746, 761, 771, 793, 822, 835, 839, 845, 870]}, "dispersion_cm-1": {"(ζ, 0, 0)": {"ζ = 0": [0, 0, 0, 32, 46, 68, 71, 72, 92, 104, 114, 115, 122, 125, 126, 140, 153, 154, 159, 160, 169, 185, 190, 209, 215, 227, 230, 232, 235, 261, 265, 274, 278, 280, 282, 291, 309, 310, 311, 323, 344, 357, 367, 370, 384, 392, 409, 420, 430, 449, 463, 477, 477, 504, 545, 548, 592, 657, 673, 681, 682, 688, 706, 722, 756, 760, 766, 827, 839, 842, 874, 884], "ζ = 1/4*": [39, 44, 53, 59, 72, 74, 81, 82, 96, 97, 101, 109, 113, 124, 127, 147, 151, 152, 168, 170, 177, 182, 194, 196, 210, 215, 224, 247, 251, 251, 257, 274, 277, 285, 290, 293, 311, 315, 323, 323, 337, 341, 365, 368, 385, 387, 406, 416, 430, 447, 466, 481, 488, 491, 547, 548, 580, 650, 668, 680, 693, 698, 701, 730, 747, 767, 781, 827, 836, 846, 867, 869], "ζ = 1/2": [52, 62, 69, 73, 76, 80, 81, 88, 93, 97, 97, 101, 116, 116, 137, 141, 162, 165, 174, 178, 183, 186, 188, 199, 203, 204, 225, 232, 244, 262, 268, 271, 278, 281, 291, 308, 310, 313, 318, 321, 329, 340, 362, 368, 379, 390, 399, 416, 428, 450, 461, 470, 490, 504, 547, 547, 582, 656, 662, 669, 699, 702, 707, 731, 742, 770, 803, 828, 832, 849, 851, 856]}, "(0, ζ, 0)": {"ζ = 0": [0, 0, 0, 31, 58, 68, 71, 77, 92, 104, 112, 115, 122, 125, 126, 140, 153, 153, 160, 169, 173, 185, 187, 209, 215, 226, 227, 232, 233, 258, 261, 273, 277, 280, 282, 288, 291, 310, 312, 323, 356, 364, 367, 370, 389, 398, 409, 420, 430, 457, 457, 477, 477, 534, 545, 548, 558, 596, 673, 681, 684, 688, 706, 750, 756, 760, 766, 827, 841, 856, 874, 889], "ζ = 1/4*": [22, 34, 38, 49, 67, 67, 72, 77, 93, 98, 113, 115, 116, 129, 135, 137, 142, 148, 158, 160, 169, 182, 189, 203, 216, 225, 229, 238, 243, 254, 261, 264, 272, 280, 288, 296, 301, 314, 316, 328, 359, 362, 371, 374, 388, 391, 403, 424, 426, 450, 463, 475, 477, 527, 545, 548, 561, 601, 673, 680, 685, 693, 707, 746, 759, 764, 765, 830, 841, 849, 875, 884], "ζ = 1/2": [29, 42, 45, 56, 68, 74, 75, 90, 95, 101, 104, 114, 116, 123, 132, 133, 141, 150, 155, 157, 163, 175, 193, 195, 224, 226, 230, 240, 248, 252, 256, 256, 271, 276, 295, 312, 314, 315, 320, 334, 350, 355, 378, 379, 387, 393, 396, 417, 434, 442, 469, 472, 476, 520, 545, 547, 564, 607, 672, 680, 686, 696, 709, 744, 758, 762, 773, 834, 839, 840, 870, 884]}, "(0, 0, ζ)": {"ζ = 0": [0, 0, 0, 37, 46, 68, 71, 72, 92, 104, 113, 115, 122, 125, 137, 140, 153, 155, 159, 160, 169, 185, 207, 209, 215, 226, 227, 230, 232, 258, 261, 265, 278, 280, 282, 291, 302, 310, 311, 323, 344, 363, 367, 370, 384, 392, 409, 420, 434, 449, 474, 477, 477, 504, 545, 548, 577, 592, 673, 681, 682, 684, 688, 706, 756, 766, 827, 828, 839, 862, 874, 884], "ζ = 1/4*": [16, 18, 35, 43, 43, 70, 70, 77, 94, 104, 105, 112, 118, 120, 139, 141, 153, 154, 157, 159, 174, 186, 205, 209, 214, 222, 231, 232, 236, 256, 262, 266, 277, 279, 281, 288, 302, 304, 316, 322, 348, 361, 366, 367, 386, 394, 411, 418, 436, 447, 473, 476, 482, 500, 546, 548, 579, 589, 675, 680, 681, 683, 692, 704, 757, 765, 827, 828, 842, 858, 877, 883], "ζ = 1/2": [28, 28, 34, 34, 66, 66, 82, 82, 95, 95, 101, 101, 116, 116, 141, 141, 153, 153, 157, 157, 182, 182, 206, 206, 216, 216, 234, 234, 246, 246, 266, 266, 276, 276, 284, 284, 302, 302, 320, 320, 355, 355, 365, 365, 392, 392, 415, 415, 442, 442, 473, 473, 491, 491, 547, 547, 584, 584, 678, 678, 682, 682, 698, 698, 761, 761, 828, 828, 849, 849, 881, 881]}}, "density_of_states": {"bin_width_cm-1": 50, "percent_of_modes": [2, 11, 10, 9, 8, 9, 7, 6, 6, 5, 3, 1, 1, 5, 3, 4, 4, 3]}, "mean_frequency_cm-1": 361, "mean_frequency_by_element_cm-1": {"Y": 170, "Cu": 113, "W": 192, "O": 459}, "debye_temperature_of_the_mean_frequency_K": 693, "widest_gap_cm-1": 10, "branch_groups": [{"branches": 54, "range_cm-1": [0, 534], "kinetic_energy_percent": {"O": 57, "W": 21, "Cu": 11, "Y": 11}}, {"branches": 2, "range_cm-1": [544, 549], "kinetic_energy_percent": {"O": 100}}, {"branches": 16, "range_cm-1": [558, 889], "kinetic_energy_percent": {"O": 94}}], "zero_point_energy_meV_per_atom": 67.2, "vibrational_free_energy_meV_per_atom": {"50 K": 67, "100 K": 65, "200 K": 53, "298 K": 35, "600 K": -58, "1000 K": -236}, "vibrational_entropy_J_per_K_mol_atoms": {"50 K": 2.2, "100 K": 6.5, "200 K": 14.8, "298 K": 21.7, "600 K": 36.5, "1000 K": 48.5}, "isochoric_heat_capacity_J_per_K_mol_atoms": {"50 K": 4.0, "100 K": 8.8, "200 K": 15.3, "298 K": 18.9, "600 K": 22.9, "1000 K": 24.2}, "isochoric_specific_heat_at_298_K_J_per_g_K": 0.349, "mean_on_site_force_constant_N_per_m": {"Y": 195, "Cu": 60, "W": 748, "O": 246}, "rms_displacement_along_one_axis_at_298_K_Å": {"Y": 0.092, "Cu": 0.127, "W": 0.077, "O": 0.1}, "rms_displacement_along_one_axis_at_0_K_Å": {"Y": 0.039, "Cu": 0.053, "W": 0.029, "O": 0.058}, "rms_displacement_by_axis_at_298_K_Å": {"Y": {"a": 0.102, "b": 0.098, "c": 0.085}, "Cu": {"a": 0.095, "b": 0.163, "c": 0.104}, "W": {"a": 0.072, "b": 0.083, "c": 0.076}, "O": {"a": 0.098, "b": 0.107, "c": 0.097}}}, "ground_state": {"method": "r²SCAN", "program": "dft", "energy_above_hull_meV_per_atom": 16, "magnetic_order": "none"}, "notes_on_the_results": {"notes": ["The zone's boundary is listed only where a wave doubles the cell. The softest mode there has 63% of its kinetic energy on W and 25% on O, and moves the atoms mostly along b. O moves furthest."]}, "run_times": {"this_property": ["r²SCAN single point, 166 runs: from 13 s (24 atoms, 96 k-points) to 93 s (48 atoms, 48 k-points) on 16 vCPUs (AMD EPYC), summing to 98 min.", "r²SCAN DFPT permittivity and Born charges with their ground state (24 atoms, 80 k-points, further k-points of its own for the field's response): 66 s on 16 vCPUs (AMD EPYC).", "phonopy, phonon spectrum and thermal properties from given force constants (24 atoms): 7 s on 4 vCPUs (AMD EPYC).", "phonopy, phonon density of states from given force constants (24 atoms): 4 s on 4 vCPUs (AMD EPYC).", "phonopy, phonon dispersion from given force constants (24 atoms): 2 s on 4 vCPUs (AMD EPYC).", "Together these used 26 vCPU-hours."]}}